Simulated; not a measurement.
{"subject": "A step of wet etching: the Si–H bond of Si(GeH₃)₃–H, attacked in water by NH₂O⁻, with 3 further water molecules", "context": "The cluster is a free molecule that stands for one site of SiGe, with no lattice to hold it. The etchant is met in alkalis with hydroxylamine. Clusters and etchants are crossed systematically, so this needn't be a workable etch, and one step's rate isn't a film's etch rate.", "cluster_smiles": "[GeH3][Si:1]([GeH3])([GeH3])[H:2]", "etchant_smiles": "[O-:3]N", "numbered_atoms": "1 is the centre, 2 leaves it, and 3 or an atom like it attacks. Protons on N, O, S and halogens are free to move, so the names are of the starting forms.", "total_charge": -1, "method": {"search": "A learned potential (OrbMol-v2), with a correction for the solvent that we fitted to DFT, searched at random for the complexes, intermediates and saddles, with protons passing directly or by way of the other molecules. It kept only paths on which the named etchant breaks the named bond, though a water may bind the centre too, and which leave the cluster's other bonds whole. So an attack by another of the molecules, on another bond or on a capping group may be faster. Most of that search ran on a quicker network that we taught to copy the potential, which then refined the lowest. All structures are closed shells, so no path by way of radicals, or of the solid's own electrons and holes, was searched.", "structures_and_vibrations": "B3LYP-D4 in PySCF, in a C-PCM continuum of water with SMD's radii (but at least 2 Å for metals), then converged the lowest candidates, followed each saddle downhill to both its ends by relaxations in short steps, and gave the vibrations, by differences of its forces. Its basis is def2-SVP on H to F, and def2-TZVP on heavier atoms without the main groups' f functions, with diffuse functions on N, chalcogens and halogens. Every structure, vibration and energy here is from DFT or beyond. ", "energies": "Final energies are single points by PySCF, in the def2-TZVPD basis with density fitting, in SMD's continuum of water at 25 °C, with SMD18's radii for Br and I and at least 2 Å for each metal. Elements past Kr have def2's scalar-relativistic core potentials, and there is no other relativity, no spin–orbit coupling and no counterpoise correction. The second continuum is C-PCM, with 1.2 times the van der Waals radii (1.32 Å for H, and at least 2.4 Å for metals) and no surface tensions. The values in a vacuum are on the same structures. There most ions with two or more negative charges don't bind their last electrons, which only the basis holds in. CCSD(T) is a composite estimate of its basis limit in a vacuum, with ωB97M-V's solvation energy added: Hartree–Fock in quadruple zeta, MP2's correlation extrapolated from triple and quadruple zeta (both by PySCF), and Psi4's DLPNO-CCSD(T) less its local MP2 in triple zeta, with its normal cut-offs, but for a tight one on pairs and looser ones on triples. The bases are jun-cc-pV(n+d)Z for H, B to F and Al to Cl, cc-pwCVnZ for the d block, and aug-cc-pwCVnZ less its highest diffuse shell for the heavier p block, with core potentials from Cu on. The d block's outer cores and the heavier p block's d shells are correlated, and other cores are frozen. On 14 small reactions of ours, the local approximation was 0.014 eV (0.6% of their mean size) from canonical CCSD(T) on average, and at most 0.04 eV (3%), and bound every complex a little too weakly.", "charges_and_bond_orders": "Charges, Wiberg's bond orders (both in intrinsic atomic orbitals) and frontier levels are ωB97M-V's in SMD. Atoms are numbered by their lines in that point's own structure, and angles are in degrees.", "free_energies": "A free energy adds to each method's energy the zero-point and thermal terms of a rigid rotor and harmonic oscillator, with Grimme's free-rotor entropy for soft modes, at 1 mol/L. Each state is the lowest arrangement that was found for it, with no symmetry number or entropy of conformers, so values are for one bond. Changes of conformer and of hydrogen bonds, the moves of protons away from an intermediate's centre or within the reactants' and products' complexes, and a metal's uptake of water are all taken to be fast.", "barriers_and_rates": "The barrier is the largest rise in free energy along the path, from the separate reactants, their complex, or any intermediate that is reached before that rise's top. B3LYP-D4, with estimated thermal terms, judges which minima off the path are so reached. But where such a minimum seemed deep enough to raise the barrier, and its way in lay within about 30 kJ/mol of that top, ωB97M-V at 25 °C settles it for all methods. Every method's barrier is along the path that is lowest by ωB97M-V, which needn't be its own lowest. Rates are Eyring's, with no tunnelling or recrossing. The continuum is that of pure water at 25 °C at every temperature, which is a rough stand-in for a hot or concentrated bath, and its own entropy is counted in the energy. Bringing molecules together costs a gas's entropy here, so a barrier from the separate reactants probably grows too fast with temperature, by roughly 15 kJ/mol in 100 K, and these rates give no reliable activation energy."}, "known_errors": "These calculations missed their check against measurements, in every method. On 31 measured rates of molecules in water, ωB97M-V's barriers are 13 kJ/mol (17%) off on average, which is over a hundredfold in rate. It orders 49 of 53 clearly different pairs of molecules' rates rightly, but its differences are about as far off as the measured ones are large. Against 19 etch rates of Si, Ge and their compounds, each taken as one site's barrier, it's 27 kJ/mol (30%) off, and orders only 16 of 21 clear pairs rightly, so it doesn't predict selectivities. Its 22 activation energies are 30 kJ/mol (51%) too low on average. No molecule tested an oxidation, fluoride's attack on Si, or any bond of Si or Ge but Si–O, and nothing tested HfO₂, ZrO₂, a low-k film or any III–V compound but AlN. For Si–Si and Si–H bonds, ωB97M-V's barriers are 4 kJ/mol (5%) off on average against five etch rates of silicon, in baths with no oxidant. In our own tests, three new searches in place of the one, with an earlier and less thorough way of following them up, moved 102 barriers by 4 kJ/mol (6%) on average, 13 of them by over 10, and by at most 26. Converging and vibrating the structures again in a triple-zeta basis on every atom moved 21 smaller cases' barriers by 1.2 kJ/mol (1.4%) on average, and by at most 4. The forces leave out the grid's response. Adding it, on a finer grid, moved 34 structures' free energies by 0.3 kJ/mol on average (0.4% of a typical barrier), and by at most 3.", "separate_reactants": {"about": "The zero of every level is the cluster alone at 1 mol/L, and the etchant together with its waters at 1 mol/L, each in the continuum. The etchant's waters are arranged as in a further search, for forms with fewer hydrogen bonds, whose softer vibrations lower the free energy. ", "cluster": {"centre": "Si2", "centre's_charge": 0.14, "centre's_neighbours": [{"atoms": "Si2–H8", "group": "H, which leaves", "length_ang": 1.49, "bond_order": 0.96, "charge": -0.1}, {"atoms": "Si2–Ge1", "group": "GeH₃", "length_ang": 2.39, "bond_order": 0.99, "charge": 0.24, "angle_from_the_leaving_atom": 109}, {"atoms": "Si2–Ge3", "group": "GeH₃", "length_ang": 2.391, "bond_order": 0.99, "charge": 0.24, "angle_from_the_leaving_atom": 109}, {"atoms": "Si2–Ge4", "group": "GeH₃", "length_ang": 2.39, "bond_order": 0.99, "charge": 0.24, "angle_from_the_leaving_atom": 109}], "highest_filled_eV": -9.488, "lowest_empty_eV": 1.269}, "etchant_with_its_waters": {"molecules": "H₂NO⁻ + 3 H₂O", "highest_filled_eV": -8.154, "imaginary_modes_counted_as_real_per_cm": ["20i"]}}, "mechanism": "associative: the centre takes a new group, and the bond breaks afterwards", "lowest_path_found": [{"point": "the reactants' complex", "molecules": "Ge₃SiH₁₀ + H₂NO⁻ + 3 H₂O", "free_energy_at_25_C_kJ_per_mol": {"ωB97M-V": 35.4, "PBE0-D3(BJ)": 34.7, "r²SCAN-D4": 34.4, "LC-ωPBE-D3(BJ)": 36.4, "ωB97M-V in C-PCM": 52.1}, "energy_without_thermal_terms_by_ωB97M-V_kJ_per_mol": -33.1, "centre": "Si2", "centre's_charge": 0.13, "centre's_neighbours": [{"atoms": "Si2–H5", "group": "H, which leaves", "length_ang": 1.492, "bond_order": 0.95, "charge": -0.1}, {"atoms": "Si2–Ge1", "group": "GeH₃", "length_ang": 2.394, "bond_order": 0.99, "charge": 0.24, "angle_from_the_leaving_atom": 108}, {"atoms": "Si2–Ge3", "group": "GeH₃", "length_ang": 2.393, "bond_order": 0.99, "charge": 0.24, "angle_from_the_leaving_atom": 107}, {"atoms": "Si2–Ge4", "group": "GeH₃", "length_ang": 2.392, "bond_order": 0.99, "charge": 0.24, "angle_from_the_leaving_atom": 106}]}, {"point": "saddle 1", "what": "Between the two ends of its descents, Si2–O6 forms.", "unstable_mode_per_cm": "14i", "that_mode_mostly_changes": ["Si2–O6"], "free_energy_at_25_C_kJ_per_mol": {"ωB97M-V": 40.7, "PBE0-D3(BJ)": 44.8, "r²SCAN-D4": 39.8, "LC-ωPBE-D3(BJ)": 46.3, "ωB97M-V in C-PCM": 40.1}, "energy_without_thermal_terms_by_ωB97M-V_kJ_per_mol": -29.8, "centre": "Si2", "centre's_charge": 0.22, "centre's_neighbours": [{"atoms": "Si2–H5", "group": "H, which leaves", "length_ang": 1.485, "bond_order": 0.95, "charge": -0.11}, {"atoms": "Si2–Ge1", "group": "GeH₃", "length_ang": 2.383, "bond_order": 0.99, "charge": 0.24, "angle_from_the_leaving_atom": 114}, {"atoms": "Si2–Ge3", "group": "GeH₃", "length_ang": 2.413, "bond_order": 0.94, "charge": 0.17, "angle_from_the_leaving_atom": 104}, {"atoms": "Si2–Ge4", "group": "GeH₃", "length_ang": 2.382, "bond_order": 0.98, "charge": 0.24, "angle_from_the_leaving_atom": 114}, {"atoms": "Si2–O6", "group": "O(N)", "length_ang": 2.674, "bond_order": 0.07, "charge": -0.65, "hydrogen_bonds_accepted": 2, "angle_from_the_leaving_atom": 74}]}, {"point": "intermediate 1", "what": "an adduct", "molecules": "Ge₃SiH₁₂NO⁻ + 3 H₂O", "free_energy_at_25_C_kJ_per_mol": {"ωB97M-V": 11.5, "PBE0-D3(BJ)": 16.9, "r²SCAN-D4": 13.3, "LC-ωPBE-D3(BJ)": 24.7, "ωB97M-V in C-PCM": 5.6}, "energy_without_thermal_terms_by_ωB97M-V_kJ_per_mol": -56.1, "centre": "Si2", "centre's_charge": 0.46, "centre's_neighbours": [{"atoms": "Si2–H5", "group": "H, which leaves", "length_ang": 1.499, "bond_order": 0.88, "charge": -0.16}, {"atoms": "Si2–Ge1", "group": "GeH₃", "length_ang": 2.571, "bond_order": 0.71, "charge": -0.02, "angle_from_the_leaving_atom": 88}, {"atoms": "Si2–Ge3", "group": "GeH₃", "length_ang": 2.403, "bond_order": 0.93, "charge": 0.18, "angle_from_the_leaving_atom": 125}, {"atoms": "Si2–Ge4", "group": "GeH₃", "length_ang": 2.399, "bond_order": 0.94, "charge": 0.17, "angle_from_the_leaving_atom": 118}, {"atoms": "Si2–O6", "group": "O(N)", "length_ang": 1.881, "bond_order": 0.39, "charge": -0.61, "hydrogen_bonds_accepted": 2, "angle_from_the_leaving_atom": 89}]}, {"point": "saddle 2", "what": "Between the two ends of its descents, Si2–H5 breaks and H23 moves from O8 to H5.", "unstable_mode_per_cm": "447i", "that_mode_mostly_changes": ["O8–H23", "H5–H23"], "free_energy_at_25_C_kJ_per_mol": {"ωB97M-V": 83.8, "PBE0-D3(BJ)": 80.7, "r²SCAN-D4": 73.8, "LC-ωPBE-D3(BJ)": 85.6, "ωB97M-V in C-PCM": 87.4}, "energy_without_thermal_terms_by_ωB97M-V_kJ_per_mol": 28.9, "centre": "Si2", "centre's_charge": 0.55, "centre's_neighbours": [{"atoms": "Si2–H5", "group": "H₂, which leaves", "length_ang": 2.158, "bond_order": 0.14, "charge": -0.26}, {"atoms": "Si2–Ge1", "group": "GeH₃", "length_ang": 2.388, "bond_order": 0.96, "charge": 0.24, "angle_from_the_leaving_atom": 76}, {"atoms": "Si2–Ge3", "group": "GeH₃", "length_ang": 2.393, "bond_order": 0.95, "charge": 0.2, "angle_from_the_leaving_atom": 79}, {"atoms": "Si2–Ge4", "group": "GeH₃", "length_ang": 2.393, "bond_order": 0.95, "charge": 0.21, "angle_from_the_leaving_atom": 76}, {"atoms": "Si2–O6", "group": "O(N)", "length_ang": 1.73, "bond_order": 0.61, "charge": -0.66, "hydrogen_bonds_accepted": 0, "angle_from_the_leaving_atom": 174}], "other_changing_bonds": [{"atoms": "H5–H23", "length_ang": 0.928, "bond_order": 0.59}, {"atoms": "O8–H23", "length_ang": 1.377, "bond_order": 0.3}]}, {"point": "the products' complex", "molecules": "Ge₃SiH₁₂NO₂⁻ + H₂ + 2 H₂O", "free_energy_at_25_C_kJ_per_mol": {"ωB97M-V": -35.6, "PBE0-D3(BJ)": -18.5, "r²SCAN-D4": -33.7, "LC-ωPBE-D3(BJ)": -16.2, "ωB97M-V in C-PCM": -48.7}, "energy_without_thermal_terms_by_ωB97M-V_kJ_per_mol": -88.0, "centre": "Si2", "centre's_charge": 0.91, "centre's_neighbours": [{"atoms": "Si2–H5", "group": "H₂, which leaves", "length_ang": 4.257, "bond_order": 0, "charge": 0.0}, {"atoms": "Si2–Ge1", "group": "GeH₃", "length_ang": 2.411, "bond_order": 0.88, "charge": 0.11}, {"atoms": "Si2–Ge3", "group": "GeH₃", "length_ang": 2.594, "bond_order": 0.65, "charge": -0.05}, {"atoms": "Si2–Ge4", "group": "GeH₃", "length_ang": 2.411, "bond_order": 0.88, "charge": 0.14}, {"atoms": "Si2–O6", "group": "O(N)", "length_ang": 1.795, "bond_order": 0.51, "charge": -0.68, "hydrogen_bonds_accepted": 0}, {"atoms": "Si2–O8", "group": "OH", "length_ang": 1.714, "bond_order": 0.66, "charge": -0.87, "hydrogen_bonds_accepted": 1}]}], "barrier": {"at_25_C_kJ_per_mol": {"ωB97M-V": 83.8, "PBE0-D3(BJ)": 80.7, "r²SCAN-D4": 73.8, "LC-ωPBE-D3(BJ)": 85.6, "ωB97M-V in C-PCM": 87.4}, "range_over_the_methods_kJ_per_mol": 13.6, "that_range_as_percent_of_ωB97M-V's_barrier": 16, "by_ωB97M-V_it_runs": "from the separate reactants to saddle 2", "its_parts_by_ωB97M-V_kJ_per_mol": {"energy_in_a_vacuum": -4.2, "the_continuum": 33.2, "zero_point_energy": -2.1, "thermal_enthalpy": 0.0, "minus_T_times_entropy": 56.9}, "the_same_rise_by_the_structures'_B3LYP-D4_kJ_per_mol": 91.6}, "rates": [{"celsius": 25, "barrier_by_ωB97M-V_kJ_per_mol": 83.8, "log10_of_the_rate_per_second_with_1_mol_per_L_of_etchant": {"ωB97M-V": -1.9, "PBE0-D3(BJ)": -1.3, "r²SCAN-D4": -0.1, "LC-ωPBE-D3(BJ)": -2.2, "ωB97M-V in C-PCM": -2.5}, "log10_of_the_dilute_rate_constant_from_the_separate_reactants_by_ωB97M-V_L_per_mol_s": -1.9}, {"celsius": 80, "barrier_by_ωB97M-V_kJ_per_mol": 94.1, "log10_of_the_rate_per_second_with_1_mol_per_L_of_etchant": {"ωB97M-V": -1.0, "PBE0-D3(BJ)": -0.6, "r²SCAN-D4": 0.4, "LC-ωPBE-D3(BJ)": -1.3, "ωB97M-V in C-PCM": -1.6}}], "another_path": {"mechanism": "associative: the centre takes a new group, and the bond breaks afterwards", "points": ["the reactants' complex", "saddle 1", "intermediate 1", {"point": "saddle 3", "what": "Between the two ends of its descents, Si2–O8 forms and H20 moves from O8 to N7.", "unstable_mode_per_cm": "949i", "that_mode_mostly_changes": ["N7–H20", "O8–H20"], "free_energy_at_25_C_kJ_per_mol": {"ωB97M-V": 69.8, "PBE0-D3(BJ)": 71.5, "r²SCAN-D4": 62.9, "LC-ωPBE-D3(BJ)": 83.9, "ωB97M-V in C-PCM": 60.2}, "energy_without_thermal_terms_by_ωB97M-V_kJ_per_mol": 4.2, "centre": "Si2", "centre's_charge": 0.69, "centre's_neighbours": [{"atoms": "Si2–H5", "group": "H, which leaves", "length_ang": 1.521, "bond_order": 0.75, "charge": -0.26}, {"atoms": "Si2–Ge1", "group": "GeH₃", "length_ang": 2.528, "bond_order": 0.69, "charge": -0.01, "angle_from_the_leaving_atom": 175}, {"atoms": "Si2–Ge3", "group": "GeH₃", "length_ang": 2.491, "bond_order": 0.78, "charge": 0.05, "angle_from_the_leaving_atom": 92}, {"atoms": "Si2–Ge4", "group": "GeH₃", "length_ang": 2.485, "bond_order": 0.79, "charge": 0.05, "angle_from_the_leaving_atom": 91}, {"atoms": "Si2–O6", "group": "O(N)", "length_ang": 1.917, "bond_order": 0.39, "charge": -0.63, "hydrogen_bonds_accepted": 1, "angle_from_the_leaving_atom": 90}, {"atoms": "Si2–O8", "group": "OH₂", "length_ang": 1.917, "bond_order": 0.38, "charge": -0.81, "hydrogen_bonds_accepted": 0, "angle_from_the_leaving_atom": 87}], "other_changing_bonds": [{"atoms": "N7–H20", "length_ang": 1.292, "bond_order": 0.42}, {"atoms": "O8–H20", "length_ang": 1.198, "bond_order": 0.43}]}, {"point": "intermediate 2", "what": "an adduct", "molecules": "Ge₃SiH₁₄NO₂⁻ + 2 H₂O", "free_energy_at_25_C_kJ_per_mol": {"ωB97M-V": 48.6, "PBE0-D3(BJ)": 51.8, "r²SCAN-D4": 45.3, "LC-ωPBE-D3(BJ)": 67.9, "ωB97M-V in C-PCM": 32.7}, "energy_without_thermal_terms_by_ωB97M-V_kJ_per_mol": -24.7, "centre": "Si2", "centre's_charge": 0.77, "centre's_neighbours": [{"atoms": "Si2–H5", "group": "H, which leaves", "length_ang": 1.539, "bond_order": 0.7, "charge": -0.28}, {"atoms": "Si2–Ge1", "group": "GeH₃", "length_ang": 2.581, "bond_order": 0.67, "charge": -0.04, "angle_from_the_leaving_atom": 85}, {"atoms": "Si2–Ge3", "group": "GeH₃", "length_ang": 2.479, "bond_order": 0.73, "charge": 0.04, "angle_from_the_leaving_atom": 170}, {"atoms": "Si2–Ge4", "group": "GeH₃", "length_ang": 2.494, "bond_order": 0.77, "charge": 0.02, "angle_from_the_leaving_atom": 93}, {"atoms": "Si2–O6", "group": "O(N)", "length_ang": 1.896, "bond_order": 0.4, "charge": -0.64, "hydrogen_bonds_accepted": 0, "angle_from_the_leaving_atom": 88}, {"atoms": "Si2–O8", "group": "OH", "length_ang": 1.812, "bond_order": 0.47, "charge": -0.91, "hydrogen_bonds_accepted": 1, "angle_from_the_leaving_atom": 92}]}, {"point": "saddle 4", "what": "Between the two ends of its descents, Si2–H5 breaks and H22 moves from N7 to H5.", "unstable_mode_per_cm": "1009i", "that_mode_mostly_changes": ["N7–H22", "H5–H22"], "free_energy_at_25_C_kJ_per_mol": {"ωB97M-V": 89.5, "PBE0-D3(BJ)": 84.6, "r²SCAN-D4": 71.2, "LC-ωPBE-D3(BJ)": 100.1, "ωB97M-V in C-PCM": 76.5}, "energy_without_thermal_terms_by_ωB97M-V_kJ_per_mol": 21.7, "centre": "Si2", "centre's_charge": 0.77, "centre's_neighbours": [{"atoms": "Si2–H5", "group": "H₂, which leaves", "length_ang": 1.854, "bond_order": 0.32, "charge": -0.24}, {"atoms": "Si2–Ge1", "group": "GeH₃", "length_ang": 2.472, "bond_order": 0.81, "charge": 0.06, "angle_from_the_leaving_atom": 88}, {"atoms": "Si2–Ge3", "group": "GeH₃", "length_ang": 2.526, "bond_order": 0.74, "charge": 0.03, "angle_from_the_leaving_atom": 82}, {"atoms": "Si2–Ge4", "group": "GeH₃", "length_ang": 2.435, "bond_order": 0.83, "charge": 0.1, "angle_from_the_leaving_atom": 172}, {"atoms": "Si2–O6", "group": "O(N)", "length_ang": 1.868, "bond_order": 0.46, "charge": -0.6, "hydrogen_bonds_accepted": 1, "angle_from_the_leaving_atom": 82}, {"atoms": "Si2–O8", "group": "OH", "length_ang": 1.786, "bond_order": 0.51, "charge": -0.9, "hydrogen_bonds_accepted": 1, "angle_from_the_leaving_atom": 86}], "other_changing_bonds": [{"atoms": "H5–H22", "length_ang": 1.011, "bond_order": 0.42}, {"atoms": "N7–H22", "length_ang": 1.306, "bond_order": 0.42}]}, "the products' complex"], "barrier_at_25_C_kJ_per_mol": {"ωB97M-V": 89.5, "PBE0-D3(BJ)": 84.6, "r²SCAN-D4": 71.2, "LC-ωPBE-D3(BJ)": 100.1, "ωB97M-V in C-PCM": 76.5}}, "net_reaction": {"about": "That bond's reaction with the neutral reagent, between separate molecules in the continuum with no explicit water, each at 1 mol/L but for water, which is pure. Against eight measured equilibria, ωB97M-V's net reactions are 28 kJ/mol (109%) too favourable for the four in which HF replaces a borate's OH, and 6 (47%) off on average for the rest.", "smiles": "NO + [GeH3][SiH]([GeH3])[GeH3] >> NO[Si]([GeH3])([GeH3])[GeH3] + [H][H]", "free_energy_at_25_C_kJ_per_mol": {"ωB97M-V": -32.6, "PBE0-D3(BJ)": -23.3, "r²SCAN-D4": -36.9, "LC-ωPBE-D3(BJ)": -26.7, "CCSD(T)": -32.2, "ωB97M-V in C-PCM": -37.3}, "energy_without_thermal_terms_by_ωB97M-V_kJ_per_mol": -31.0}, "other_saddles_or_held_points": {"about": "These are the structures' own B3LYP-D4 energies, with no thermal terms, above the reactants' complex. None is on the paths above.", "list": [{"between": ["the reactants' complex", "a side reaction's product"], "is_a_saddle": true, "energy_kJ_per_mol": 26.5, "changing_bonds_ang": ["Si–Ge 2.44", "Si–O 2.45"]}, {"between": ["intermediate 2", "an adduct"], "is_a_saddle": true, "energy_kJ_per_mol": 61.2, "changing_bonds_ang": ["Si–O 2.46"]}, {"between": ["the products' complex", "an intermediate with the bond broken and a new group on the centre"], "is_a_saddle": true, "energy_kJ_per_mol": 72.2, "changing_bonds_ang": ["H–H 1.04", "O–H 1.23"]}, {"between": ["intermediate 1", "an intermediate with the bond broken and a new group on the centre"], "is_a_saddle": true, "energy_kJ_per_mol": 78.4, "changing_bonds_ang": ["Si–H 2.70"]}]}, "starts_in_the_search": 8607, "doubts": ["Some of these results are doubtful; see the notes after them."], "series": ["Si–H, with H or GeH₃ on the centre, in which what changes is the number of GeH₃ groups on the centre", "Si–H, with OH or GeH₃ on the centre, in which what changes is the number of GeH₃ groups on the centre", "Si–H, with F or GeH₃ on the centre, in which what changes is the number of GeH₃ groups on the centre", "Si–H, with SiH₃ or GeH₃ on the centre, in which what changes is the number of GeH₃ groups on the centre", "M–H with three M′H₃ groups, in which what changes is the elements M and M′", "Si(GeH₃)₃–H with each etchant"], "structures_ang": {"the separate cluster": ["Ge -1.909 -0.690 0.993", "Si -0.333 0.466 -0.381", "Ge 1.278 1.575 0.994", "Ge 0.770 -1.084 -1.828", "H -2.629 0.277 1.957", "H -1.181 -1.755 1.840", "H -2.979 -1.405 0.141", "H -1.051 1.481 -1.202", "H 0.602 2.580 1.951", "H 2.040 0.540 1.848", "H 2.310 2.343 0.141", "H 1.814 -0.373 -2.716", "H 1.503 -2.151 -0.988", "H -0.236 -1.806 -2.750"], "the reactants' complex": ["Ge 1.963 1.216 1.156", "Si 1.614 -1.153 1.175", "Ge -0.421 -1.680 2.318", "Ge 1.692 -2.093 -1.023", "H 2.732 -1.777 1.940", "O -1.283 0.390 -0.981", "N -2.106 1.241 -0.183", "O -2.224 -1.999 -1.081", "O -1.190 3.702 -0.934", "O 0.410 1.763 -2.341", "H 2.779 1.651 2.393", "H 0.624 1.974 1.179", "H 2.743 1.656 -0.102", "H -0.170 -1.820 3.836", "H -1.017 -3.012 1.811", "H -1.482 -0.580 2.119", "H 3.157 -2.129 -1.513", "H 0.871 -1.291 -2.045", "H 1.165 -3.545 -1.008", "H -3.085 1.019 -0.399", "H -1.983 0.959 0.797", "H -1.830 -1.053 -1.014", "H -1.864 -2.478 -0.321", "H -0.499 3.325 -1.514", "H -1.613 2.860 -0.573", "H 1.269 1.648 -1.910", "H -0.251 1.204 -1.781"], "saddle 1": ["Ge 0.680 -1.300 1.807", "Si 1.726 0.038 0.136", "Ge 4.097 -0.313 0.423", "Ge 1.254 -0.677 -2.086", "H 1.563 1.498 0.355", "O -0.885 0.545 -0.137", "N -1.242 1.630 0.715", "O -2.743 -1.248 0.035", "O -1.965 1.273 -2.403", "O -3.958 1.323 0.629", "H -0.109 -2.459 1.163", "H -0.295 -0.487 2.687", "H 1.714 -1.944 2.768", "H 4.477 -1.810 0.282", "H 4.619 0.128 1.816", "H 4.966 0.443 -0.617", "H 2.418 -1.516 -2.671", "H -0.014 -1.554 -2.148", "H 1.049 0.526 -3.033", "H -0.856 1.428 1.646", "H -0.723 2.455 0.394", "H -2.520 -1.826 0.778", "H -1.980 -0.567 -0.005", "H -1.530 0.976 -1.533", "H -2.876 1.484 -2.154", "H -2.989 1.587 0.702", "H -3.877 0.366 0.451"], "intermediate 1": ["Ge 2.264 -2.782 -0.965", "Si 0.584 -1.005 -0.170", "Ge 2.330 0.645 -0.129", "Ge -0.646 -1.239 -2.216", "H 0.235 -1.926 0.960", "O -0.579 0.280 0.562", "N -1.866 -0.168 0.979", "O -1.013 2.512 -0.936", "O -0.053 1.986 2.677", "O -2.933 1.911 2.447", "H 2.896 -2.672 -2.398", "H 3.543 -2.978 -0.074", "H 1.671 -4.236 -0.987", "H 3.369 0.316 0.973", "H 3.105 0.595 -1.469", "H 1.910 2.121 0.090", "H -0.947 -2.716 -2.572", "H 0.194 -0.679 -3.390", "H -2.006 -0.491 -2.255", "H -1.723 -1.012 1.548", "H -2.372 -0.477 0.139", "H -0.206 3.037 -0.834", "H -0.840 1.700 -0.396", "H -0.078 1.367 1.911", "H -1.003 2.173 2.811", "H -2.623 1.146 1.875", "H -3.216 2.593 1.819"], "saddle 2": ["Ge 1.579 2.691 0.764", "Si -0.115 1.073 0.303", "Ge -0.123 0.233 -1.939", "Ge -0.413 -0.590 1.998", "H 1.727 -0.050 0.270", "O -1.507 2.095 0.414", "N -2.751 1.419 0.163", "O 3.047 -1.621 -0.781", "O -3.145 -1.340 -0.396", "O 1.377 -3.625 -0.388", "H 2.582 2.781 -0.407", "H 0.999 4.109 0.988", "H 2.373 2.310 2.032", "H -0.257 -1.305 -1.978", "H -1.301 0.817 -2.757", "H 1.179 0.605 -2.684", "H -1.747 -0.404 2.765", "H 0.724 -0.528 3.044", "H -0.422 -2.022 1.418", "H 3.007 -1.325 -1.703", "H -3.332 1.617 0.984", "H -3.182 1.932 -0.613", "H 2.264 -0.675 -0.157", "H -2.929 -0.391 -0.206", "H -2.305 -1.726 -0.685", "H 0.655 -3.219 0.116", "H 2.015 -2.861 -0.564"], "the products' complex": ["Ge -1.636 -1.405 0.641", "Si -0.130 -0.165 -0.777", "Ge 1.187 -2.351 -1.242", "Ge -0.733 -0.066 -3.109", "H 1.616 3.587 0.217", "O -0.940 1.421 -0.560", "N -1.011 1.931 0.782", "O 1.381 0.402 -0.200", "O -0.223 0.779 3.192", "O 2.111 -0.511 2.345", "H -2.815 -0.622 1.286", "H -0.924 -2.137 1.809", "H -2.291 -2.534 -0.199", "H 1.918 -2.989 -0.006", "H 0.418 -3.591 -1.822", "H 2.374 -2.218 -2.264", "H -1.754 1.016 -3.557", "H 0.523 0.147 -3.997", "H -1.324 -1.427 -3.564", "H 1.976 -0.290 1.398", "H -0.514 2.828 0.765", "H -1.997 2.171 0.928", "H 1.394 1.355 -0.015", "H -0.500 1.118 2.291", "H 1.479 3.526 -0.530", "H 1.319 -0.104 2.762", "H -0.902 0.128 3.427"], "saddle 3": ["Ge 0.774 -0.967 -1.096", "Si -0.235 0.436 0.749", "Ge 2.030 1.116 1.532", "Ge -0.254 -1.470 2.343", "H -0.924 1.327 1.772", "O -1.945 -0.111 0.079", "N -2.395 0.673 -1.011", "O -0.406 1.900 -0.476", "O 1.786 2.314 -2.144", "O -2.473 -2.690 -0.596", "H 0.214 -0.723 -2.545", "H 0.581 -2.517 -0.939", "H 2.322 -0.862 -1.331", "H 3.045 -0.053 1.774", "H 2.853 2.044 0.565", "H 2.103 1.915 2.882", "H 0.846 -2.566 2.146", "H -0.008 -1.004 3.822", "H -1.557 -2.328 2.486", "H -1.419 1.520 -0.990", "H -2.460 0.084 -1.850", "H -3.331 1.034 -0.797", "H 0.315 1.997 -1.142", "H 1.966 1.551 -2.715", "H 2.432 2.231 -1.422", "H -1.608 -3.083 -0.791", "H -2.252 -1.769 -0.303"], "intermediate 2": ["Ge 1.033 -2.604 1.005", "Si -0.126 -0.667 -0.249", "Ge -1.494 -0.244 1.775", "Ge -1.661 -2.388 -1.197", "H 0.935 -0.905 -1.338", "O 1.064 0.580 0.539", "N 2.166 0.929 -0.244", "O -0.857 0.705 -1.180", "O -0.986 3.162 -0.244", "O 1.657 3.629 -0.623", "H 1.470 -3.841 0.125", "H 0.329 -3.347 2.205", "H 2.416 -2.241 1.677", "H -0.705 -0.077 3.118", "H -2.439 1.010 1.784", "H -2.475 -1.415 2.112", "H -2.270 -3.420 -0.190", "H -2.943 -1.881 -1.957", "H -0.997 -3.320 -2.271", "H 3.041 0.736 0.264", "H 2.157 0.349 -1.108", "H 2.113 1.952 -0.489", "H -1.671 0.455 -1.639", "H -1.216 3.108 0.696", "H -0.979 2.209 -0.563", "H 1.759 3.983 -1.520", "H 0.676 3.544 -0.486"], "saddle 4": ["Ge -1.696 -1.823 -1.582", "Si -0.261 -0.131 -0.492", "Ge -1.859 1.645 -1.314", "Ge -1.270 -0.202 1.723", "H 0.518 0.174 -2.147", "O 0.910 1.229 0.025", "N 1.816 1.567 -0.980", "O 1.086 -1.271 -0.213", "O 2.231 -1.692 2.182", "O 2.254 1.113 2.433", "H -1.686 -1.738 -3.142", "H -3.206 -1.680 -1.216", "H -1.387 -3.332 -1.300", "H -1.213 3.068 -1.461", "H -2.440 1.401 -2.752", "H -3.156 1.956 -0.487", "H -2.800 -0.484 1.643", "H -0.737 -1.290 2.706", "H -1.180 1.122 2.541", "H 1.768 2.575 -1.169", "H 2.771 1.307 -0.705", "H 1.255 0.816 -1.889", "H 0.904 -2.156 -0.558", "H 1.514 -1.990 2.761", "H 1.790 -1.549 1.299", "H 2.336 0.136 2.490", "H 1.735 1.230 1.605"]}, "notes_on_the_results": {"doubts": ["For saddle 1: the surface is so flat that the vibrations don't confirm it as a saddle."]}, "run_times": ["search by a learned potential (OrbMol-v2) plus a model of solvation (27 atoms): 878 s on 32 vCPUs (AMD EPYC).", "convergence of saddles, with the descents to their ends, by B3LYP-D4 in C-PCM water, in PySCF, 11 runs (27 atoms): 519 to 1,685 s each on 8 vCPUs (AMD EPYC).", "relaxation of the lowest candidates by B3LYP-D4 in C-PCM water, in PySCF, 5 runs (17 to 27 atoms): 217 to 805 s each on 8 vCPUs (AMD EPYC).", "vibrations by B3LYP-D4 in C-PCM water, in PySCF, 9 runs (27 atoms): 647 to 898 s each on 32 vCPUs (AMD EPYC, Intel Xeon).", "def2-TZVPD single points in PySCF, in four functionals in SMD water, and in ωB97M-V also in C-PCM and a vacuum, 17 runs (2 to 27 atoms): 5 to 1,504 s each on 4 vCPUs (AMD EPYC).", "search by a learned potential (OrbMol-v2) plus a model of solvation, 3 runs (13 to 17 atoms): 114 to 217 s each on 16 vCPUs (AMD EPYC, Intel Xeon).", "relaxation of the lowest candidates by B3LYP-D4 in C-PCM water, in PySCF, 4 runs (2 to 14 atoms): 12 to 147 s each on 4 vCPUs (AMD EPYC).", "vibrations by B3LYP-D4 in C-PCM water, in PySCF, 2 runs (14 to 17 atoms): 179 to 293 s each on 16 vCPUs (AMD EPYC).", "vibrations by B3LYP-D4 in C-PCM water, in PySCF, 3 runs (2 to 13 atoms): 4 to 181 s each on 4 vCPUs (AMD EPYC).", "search by a learned potential (OrbMol-v2) plus a model of solvation, 2 runs (2 to 5 atoms): 13 to 72 s each on 4 vCPUs (AMD EPYC)."]}